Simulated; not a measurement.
{"formula": "NaRaPS4", "space_group": "P2_1/m", "property": "relaxed structure and formation energy", "method": {"name": "r²SCAN+rVV10", "program": "dft", "known_error": "On compounds with a large volume per atom in our tests, it missed measured formation enthalpies by 0.06 eV per atom and volumes by 1.7% on average."}, "notes": ["A learned potential took the relaxation's first steps, and DFT finished it. No distortion of lower symmetry was looked for, except any that an order of spins or orbitals brings, so the crystal may be unstable against one.", "The values with spin–orbit coupling rest on a further run, with no atom moved. All the others leave it out.", "The hull is built from a list of measured and predicted phases of these elements, in the same method. Most of those were relaxed by a learned potential and then loosely by DFT, which in a few left the potential's cell as it was.", "A label such as S1 counts that element's sites, in the structure's order.", "The formation energy is relative to bcc Na, bcc Ra, black P (measured enthalpies usually start from red P or else from white P, which lies higher) and orthorhombic S₈.", "Our list of phases has no other structure of this formula, so none was compared.", "Nearly all the compounds of Ra from which the hull is built are copies of like elements' compounds, so a missing competing phase is likelier than usual.", "Radium has no stable isotope, so this crystal is radioactive.", "The gap in r²SCAN+rVV10 is typically 20 to 30% too narrow, by our tests."], "values": {"formation_energy_eV_per_atom": -1.275, "energy_above_hull_meV_per_atom": 45, "cohesive_energy_eV_per_atom": 3.94, "band_gap_eV": 2.71, "gap_is_direct": false, "least_direct_gap_eV": 2.76, "density_g_per_cm3": 3.49, "volume_Å3_per_atom": 27.77, "magnetic_order": "none", "formation_energy_with_spin_orbit_eV_per_atom": -1.274, "band_gap_with_spin_orbit_eV": 2.71, "least_direct_gap_with_spin_orbit_eV": 2.75, "dimensions_of_bonding": 3, "is_polar": false, "nearest_neighbours_Å": {"P–S": 2.02, "Na–S": 2.91, "Ra–S": 3.25}, "neighbours": {"Na": "5 S (2 at 2.91, 2 at 2.93 and 1 at 3.16 Å) [2 more S at 3.68 Å]", "Ra": "9 S at 3.25 to 3.54 Å", "P": "4 S (1 at 2.02, 2 at 2.05 and 1 at 2.08 Å)", "S1": "1 P at 2.02 Å, 1 Na at 3.16 Å and 1 Ra at 3.27 Å", "S2": "1 P at 2.08 Å and 4 Ra (1 at 3.25, 2 at 3.41 and 1 at 3.54 Å)", "S3": "1 P at 2.05 Å, 2 Na at 2.91 and 2.93 Å and 2 Ra at 3.32 and 3.37 Å"}, "shortest_distances_of_other_pairs_Å": {"Na–P": 3.42, "Ra–P": 3.64}, "lowest_mixture_of_other_formulas": [{"formula": "Ra3P2S8", "space_group": "P-3m1", "share_of_atoms": 0.619, "formation_energy_eV_per_atom": -1.481, "structure_is_by_analogy": true}, {"formula": "Na3PS4", "space_group": "P-42_1c", "share_of_atoms": 0.381, "formation_energy_eV_per_atom": -1.061, "structure_is_from": "the Materials Project"}], "energy_above_that_mixture_meV_per_atom": 45}, "structure": {"cell": {"a": 6.745, "b": 6.689, "c": 8.812, "beta": 102.01}, "sites": [["Na", "2e", 0.2157, 0.25, 0.0297], ["Ra", "2e", 0.2256, 0.25, 0.5367], ["P", "2e", 0.8001, 0.25, 0.7311], ["S", "2e", 0.5787, 0.25, 0.8537], ["S", "2e", 0.6921, 0.25, 0.492], ["S", "4f", 0.0161, 0.5045, 0.2205]], "relaxed_in": "r²SCAN+rVV10", "before_relaxation": {"source": "a guess, made by putting other elements into another crystal's structure, with its cell estimated from like compounds, by learned potentials and a fit to DFT's volumes", "space_group": "P2_1/m", "cell": {"a": 6.848, "b": 6.747, "c": 8.944, "beta": 102.54}, "sites": [["Na", "2e", 0.2097, 0.25, 0.0319], ["Ra", "2e", 0.2329, 0.25, 0.5361], ["P", "2e", 0.8062, 0.25, 0.7321], ["S", "2e", 0.5871, 0.25, 0.8499], ["S", "2e", 0.6976, 0.25, 0.4961], ["S", "4f", 0.0119, 0.5068, 0.2196]]}}, "notes_on_the_results": {"notes": ["Through its 5 S, Na shares a face with 1 Ra, edges with 2 Na, 1 Ra and 1 P, and corners with 4 Ra and 3 P. Through its 9 S, Ra shares faces with 1 Na, 2 Ra and 1 P, edges with 1 Na, 2 Ra and 3 P, and corners with 4 Na and 4 Ra. Through its 4 S, P shares a face with 1 Ra, edges with 1 Na and 3 Ra, and corners with 3 Na.", "The relaxed crystal is itself among the listed phases, one built by analogy with a form of NaBaPS₄.", "No moments survive from a start with parallel spins.", "The band gap is indirect, from the zone-boundary point k = (0.5, 0, −0.5) to the zone-boundary point k = (0.5, 0, 0). The least direct gap lies at the zone-boundary point k = (0.5, 0, 0). Here k is in the reciprocal axes of the conventional cell."]}, "run_times": {"relaxation_and_ground_state": ["The learned potential PET-MAD, first guess at the structure, which DFT may not use (14 atoms): 13 s on 4 vCPUs (Intel Xeon).", "r²SCAN+rVV10 single point, 2 runs (14 atoms): 35 s (18 k-points) and 1.9 min (24 k-points, spin-polarised) on 4 vCPUs (Intel Xeon).", "r²SCAN+rVV10 single point (14 atoms, 96 k-points): 20 s on 16 vCPUs (Intel Xeon).", "r²SCAN+rVV10 relaxation (14 atoms, 24 k-points, 10 steps): 42 s on 16 vCPUs (AMD EPYC).", "r²SCAN+rVV10 single point with band energies, 2 runs (14 atoms, 24 k-points): 7 s (bands at 38 k-points) and 11 s (bands at 85 k-points) on 16 vCPUs (AMD EPYC).", "r²SCAN+rVV10+SOC single point with band energies (14 atoms, 18 k-points, bands at 14 k-points): 28 s on 16 vCPUs (AMD EPYC).", "Together these used 39 vCPU-minutes."]}}